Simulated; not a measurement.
{"formula": "PaSiB", "space_group": "P-6m2", "property": "plasma frequency and Fermi velocity", "method": {"name": "r²SCAN", "program": "The DFT code and BoltzTraP2 26.3.1", "known_error": "In our tests on 28 metals, its plasma frequencies missed the measured ones by 13% in the median and were mostly too high, most of all in the magnets Fe and FeSn, at 1.7 and 2.6 times the measured."}, "notes": ["BoltzTraP2 interpolated the bands from 360 irreducible k-points. The sums over the Fermi surface are at 300 K, without spin–orbit coupling. The plasma frequency is Drude's, unscreened. All electrons are taken to have one mean free path λ, which isn't calculated. Correlations that make electrons heavier are left out.", "In reality an actinide's 5f bands are much changed by spin–orbit coupling and by correlation, which are left out, so these figures are only a rough guide wherever those bands reach the Fermi level.", "The remaining notes are on the crystal's structure and ground state.", "Few compounds of Pa have been made, so a missing competing phase is likelier than usual.", "DFT can miss strong correlation in the 5f bands of protactinium, so the real states at the Fermi level may be quite different."], "structure": {"cell": {"a": 3.522, "c": 4.223}, "sites": [["Pa", "1a", 0, 0, 0], ["Si", "1d", "1/3", "2/3", 0.5], ["B", "1f", "2/3", "1/3", 0.5]], "relaxed_in": "r²SCAN", "starting_structure": "a calculated one from the Open Quantum Materials Database"}, "values": {"plasma_frequency_eV": 4.23, "rms_fermi_velocity_1e5_m_per_s": 4.93, "resistivity_times_mean_free_path_1e-16_ohm_m2": 13.8, "lowest_plasma_frequency_eV": 3.65, "highest_plasma_frequency_eV": 4.5, "resistivity_times_mean_free_path_along_best_axis_1e-16_ohm_m2": 13.0, "resistivity_times_mean_free_path_along_worst_axis_1e-16_ohm_m2": 16.0}, "ground_state": {"method": "r²SCAN", "program": "dft", "energy_above_hull_meV_per_atom": 13, "magnetic_order": "none"}, "notes_on_the_results": {"notes": ["The plasma frequency is 4.50 eV in the ab plane and 3.65 along c, with a root mean square of 4.23. On their own k-mesh, these sums have 0.43 states per eV and atom at the Fermi level.", "The resistivity times λ is 13.0 × 10⁻¹⁶ Ω m² in the ab plane and 16.0 along c, with a harmonic mean of 13.8."]}, "run_times": {"this_property": ["r²SCAN single point with band energies, 3 runs (3 atoms, 1,089 k-points): from 4 s (bands at 126 k-points) to 5 s (bands at 320 k-points) on 4 vCPUs (AMD EPYC), summing to 14 s.", "BoltzTraP2, band interpolation and Boltzmann transport, 2 runs (3 atoms, 3 bands): 6 s (360 irreducible k-points) and 7 s (126 irreducible k-points) on 4 vCPUs (AMD EPYC).", "Together these used 1.8 vCPU-minutes."]}}